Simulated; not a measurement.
{"formula": "BaPd2Pt", "space_group": "R-3m", "property": "plasma frequency and Fermi velocity", "method": {"name": "r²SCAN", "program": "The DFT code and BoltzTraP2 26.3.1", "known_error": "In our tests on 28 metals, its plasma frequencies missed the measured ones by 13% in the median and were mostly too high, most of all in the magnets Fe and FeSn, at 1.7 and 2.6 times the measured."}, "notes": ["BoltzTraP2 interpolated the bands from 1794 irreducible k-points. The sums over the Fermi surface are at 300 K, without spin–orbit coupling. The plasma frequency is Drude's, unscreened. All electrons are taken to have one mean free path λ, which isn't calculated. Correlations that make electrons heavier are left out."], "structure": {"cell": {"a": 5.645, "c": 26.652}, "sites": [["Ba", "3a", 0, 0, 0], ["Ba", "6c", 0, 0, 0.1393], ["Pd", "18h", 0.1669, 0.8331, 0.4144], ["Pt", "3b", 0, 0, 0.5], ["Pt", "6c", 0, 0, 0.332]], "relaxed_in": "r²SCAN", "starting_structure": "a calculated one from the Alexandria database"}, "values": {"plasma_frequency_eV": 1.8, "rms_fermi_velocity_1e5_m_per_s": 1.84, "resistivity_times_mean_free_path_1e-16_ohm_m2": 35.2, "lowest_plasma_frequency_eV": 1.77, "highest_plasma_frequency_eV": 1.85, "resistivity_times_mean_free_path_along_best_axis_1e-16_ohm_m2": 26.7, "resistivity_times_mean_free_path_along_worst_axis_1e-16_ohm_m2": 41.7}, "ground_state": {"method": "r²SCAN", "program": "dft", "energy_above_hull_meV_per_atom": 50, "magnetic_order": "none"}, "notes_on_the_results": {"notes": ["The plasma frequency is 1.77 eV in the ab plane and 1.85 along c, with a root mean square of 1.80. On their own k-mesh, these sums have 0.75 states per eV and atom at the Fermi level.", "The resistivity times λ is 41.7 × 10⁻¹⁶ Ω m² in the ab plane and 26.7 along c, with a harmonic mean of 35.2."]}, "run_times": {"this_property": ["r²SCAN single point with band energies (12 atoms, 196 k-points, bands at 40 k-points): 34 s on 4 vCPUs (Intel Xeon).", "r²SCAN single point with band energies, 10 runs (12 atoms, 196 k-points): from 16 s to 49 s (both of those: bands at 598 k-points) on 16 vCPUs, summing to 5.7 min.", "BoltzTraP2, band interpolation and Boltzmann transport, 5 runs (12 atoms): from 2 s (7 bands, 40 irreducible k-points) to 21 s (8 bands, 1,794 irreducible k-points) on 4 vCPUs (AMD EPYC), summing to 33 s.", "Together these used 95 vCPU-minutes."]}}